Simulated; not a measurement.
{"formula": "InSb", "space_group": "F-43m", "property": "relaxed structure and ground state", "method": {"name": "BEEF-vdW", "program": "VASP 6.6.1", "in_general": "The crystal is relaxed with density functional theory in VASP, a plane-wave PAW code, using BEEF-vdW, a nonlocal van der Waals functional that was trained on molecules, solids and surfaces, with spin. DFT starts from a learned potential's guess (PET-MAD or PET-OMat) where that lies near the starting structure, and from the starting structure too where the guess goes far. A few collinear magnetic orders are tried wherever a moment survives, and the relaxation keeps the starting symmetry unless such an order lowers it. All this is at 0 K, for perfectly ordered crystals, without zero-point energy, spin–orbit coupling or a Hubbard U. VASP gives the energies, forces and stresses, and our own optimiser moves the atoms and the cell, with the stress corrected for the finite cutoff."}, "values": {"volume_Å3_per_atom": 37.53, "density_g_per_cm3": 5.23, "formation_energy_eV_per_atom": -0.12, "band_gap_eV": 0.0, "magnetic_order": "none"}, "structure": {"cell": {"a": 6.696}, "sites": [["In", "4a", 0, 0, 0], ["Sb", "4c", 0.25, 0.25, 0.25]], "relaxed_in": "BEEF-vdW", "starting_structure": "a measured one from the Crystallography Open Database", "before_relaxation": {"space_group": "F-43m", "cell": {"a": 6.487}, "sites": [["In", "4a", 0, 0, 0], ["Sb", "4c", 0.25, 0.25, 0.25]]}}, "measured": ["Measured at an unlisted temperature: a = 6.478 Å (Wyckoff, Crystal Structures, volume 1, 1963; COD 9008853). The relaxed volume is 10.4% larger.", "The calculation began from the structure of COD 1538815 (Kolm et al., Physical Review 108, 965, 1957)."], "notes_on_the_results": {"notes": ["Relaxed InSb: space group F-43m, 2 atoms in the primitive cell, 37.53 Å³ per atom, 5.23 g/cm³", "Neighbours: In has 4 Sb at 2.90 Å [tetrahedron]. Sb has 4 In at 2.90 Å [tetrahedron].", "Formation energy: −0.120 eV per atom, from tetragonal In (space group I4/mmm) and rhombohedral Sb (space group R-3m).", "Magnetism: no moments survive from a start with parallel spins.", "Band gap (BEEF-vdW): none, or under 0.05 eV, as the valence and conduction bands touch or nearly do. The density of states at the Fermi level, averaged over about 0.1 eV, is under 0.02 per eV per atom."]}, "run_times": {"this_calculation": ["VASP, BEEF-vdW single point (2 atoms, 4×4×4 k-mesh, spin-polarised, light settings): 46 s on 16 vCPUs (AMD EPYC).", "The learned potential PET-OMat, finite-difference Hessian to precondition DFT's relaxation, 2 runs (2 atoms): 7 to 8 s each on 4 vCPUs (AMD EPYC).", "VASP, BEEF-vdW relaxation, 2 runs (2 atoms, 3 steps): 41 s (9×9×9 k-mesh) and 96 s (11×11×11 k-mesh) on 16 vCPUs.", "VASP, BEEF-vdW single point with band energies (2 atoms, 9×9×9 k-mesh, bands at 243 k-points): 59 s on 16 vCPUs (AMD EPYC).", "Together these used 66 vCPU-minutes."]}}